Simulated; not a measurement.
{"formula": "Mn3CoB4", "space_group": "Pm", "property": "plasma frequency and Fermi velocity", "method": {"name": "r²SCAN", "program": "The DFT code and BoltzTraP2 26.3.1", "known_error": "In our tests on 28 metals, its plasma frequencies missed the measured ones by 13% in the median and were mostly too high, most of all in the magnets Fe and FeSn, at 1.7 and 2.6 times the measured."}, "notes": ["BoltzTraP2 interpolated the bands from 818 irreducible k-points. The sums over the Fermi surface are at 300 K, without spin–orbit coupling. The plasma frequency is Drude's, unscreened. All electrons are taken to have one mean free path λ, which isn't calculated. Correlations that make electrons heavier are left out.", "These are the figures of the magnetic order that is given, and can change much with that order.", "The remaining notes are on the crystal's structure and ground state.", "r²SCAN puts the magnetic metals Cr, Fe and Co too low in energy beside many of their compounds, so one that has been made can seem unstable, most of all where that element is among its competing phases.", "r²SCAN can give a metal moments that are too large, or that the real one lacks, and can choose the wrong order."], "values": {"plasma_frequency_eV": 2.91, "rms_fermi_velocity_1e5_m_per_s": 2.95, "resistivity_times_mean_free_path_1e-16_ohm_m2": 18.7, "lowest_plasma_frequency_eV": 2.58, "highest_plasma_frequency_eV": 3.14, "resistivity_times_mean_free_path_along_best_axis_1e-16_ohm_m2": 16.4, "resistivity_times_mean_free_path_along_worst_axis_1e-16_ohm_m2": 20.7, "spin_polarisation_of_current_percent": 18}, "structure": {"cell": {"a": 4.052, "b": 2.979, "c": 5.414, "beta": 90.5}, "sites": [["Mn", "1a", 0, 0, 0], ["Mn", "1a", 0.2516, 0, 0.5003], ["Mn", "1b", 0.4935, 0.5, 0.8519], ["Co", "1b", 0.754, 0.5, 0.352], ["B", "1a", 0.4966, 0, 0.1486], ["B", "1a", 0.7571, 0, 0.6363], ["B", "1b", 0.2605, 0.5, 0.217], ["B", "1b", 0.9886, 0.5, 0.7064]], "relaxed_in": "r²SCAN", "starting_structure": "a calculated one from the Open Quantum Materials Database"}, "ground_state": {"method": "r²SCAN", "program": "dft", "energy_above_hull_meV_per_atom": 38, "magnetic_order": "ferromagnetic"}, "notes_on_the_results": {"notes": ["The plasma frequency is 3.14 eV at 10° from a, 2.99 at 10° from the normal to the ab plane and 2.58 along b, with a root mean square of 2.91.", "The resistivity times λ is 16.4 × 10⁻¹⁶ Ω m² at 10° from a, 19.4 at 10° from the normal to the ab plane and 20.7 along b, with a harmonic mean of 18.7.", "The mean plasma frequency is 2.24 eV for the majority spin and 1.86 eV for the minority spin, which add in squares. In these sums the two spins have 0.11 and 0.20 states per eV and atom, with root-mean-square velocities of 3.82 and 2.34 × 10⁵ m/s. With one relaxation time, the current's spin polarisation is 18%, in favour of the majority spin."]}, "run_times": {"this_property": ["r²SCAN single point with band energies, 3 runs (8 atoms, 1,296 k-points, spin-polarised): from 14 s (bands at 320 k-points) to 29 s (bands at 818 k-points) on 16 vCPUs (AMD EPYC), summing to 71 s.", "BoltzTraP2, band interpolation and Boltzmann transport, 2 runs (8 atoms): 7 s (8 bands, 300 irreducible k-points) and 7 s (9 bands, 818 irreducible k-points) on 4 vCPUs (AMD EPYC).", "Together these used 20 vCPU-minutes."]}}